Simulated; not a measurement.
{"formula": "InPSe3S", "space_group": "P1", "property": "spin–orbit splittings at the band edges", "method": {"name": "r²SCAN with spin–orbit coupling", "program": "dft", "known_error": "In our tests on 11 semiconductors with no atom heavier than tellurium, r²SCAN's split-off energies were typically 5% under the measured ones (in Carrier and Wei, arXiv:cond-mat/0403409), while its gaps are usually too narrow, and its spin splittings have had only one test against measurement (Sakano et al., arXiv:1205.3005)."}, "notes": ["The bands, and so the gap, were made self-consistent with spin–orbit coupling, with no atom moved.", "Coordinates of k are in the reciprocal axes of the conventional cell.", "The remaining notes are on the crystal's structure and ground state.", "The gap in r²SCAN+rVV10 is typically 20 to 30% too narrow, by our tests."], "values": {"r²SCAN_gap_without_the_coupling_eV": 1.97, "r²SCAN_gap_with_the_coupling_eV": 1.96, "valence_top_at": "near k = (0.5, 0.49, −0.49)", "conduction_bottom_at": "zone-boundary point k = (0, 0, 0.5)", "valence_spin_splitting_meV": 3, "valence_spin_splitting_coefficient_α_eV_Å": 0.15, "conduction_spin_splitting_meV": 0, "conduction_spin_splitting_coefficient_α_eV_Å": 0.1}, "structure": {"cell": {"a": 5.828, "b": 5.89, "c": 6.224, "alpha": 118.25, "beta": 117.39, "gamma": 89.58}, "sites": [["In", "1a", 0, 0, 0], ["P", "1a", 0.7572, 0.2538, 0.4947], ["Se", "1a", 0.1302, 0.1786, 0.7487], ["Se", "1a", 0.4392, 0.8795, 0.2517], ["Se", "1a", 0.622, 0.5721, 0.7438], ["S", "1a", 0.8335, 0.3656, 0.2634]], "relaxed_in": "r²SCAN+rVV10", "starting_structure": "a calculated one from the Open Quantum Materials Database"}, "ground_state": {"method": "r²SCAN+rVV10", "program": "dft", "energy_above_hull_meV_per_atom": 23, "magnetic_order": "none"}, "notes_on_the_results": {"notes": ["Without the coupling, neither edge is a threefold level that lies clear of the other bands, so no split-off energy is given.", "Spins at the valence edge: the band's two branches lie 3.5 meV apart. The edge lies 0.013 Å⁻¹ from the zone-boundary point k = (0.5, 0.5, −0.5), where time reversal makes them meet, and 1.1 meV higher than the band there. Near that point they part by 2αk, with a linear coefficient α of 0.15 eV Å roughly along [1 2 −1], 0.11 along [2 2 3], and next to nothing at right angles to both. The spins mix Rashba's pattern with a radial one. Their component along any one axis makes up at most 64% of their squared length, with each direction of k weighted by its splitting squared. Rashba's pattern makes up 26% of the spins' squared length, with the same weights.", "Spins at the conduction edge: the band's two branches lie within 1 meV of each other. Near the zone-boundary point k = (0, 0, 0.5) they part by 2αk, with a linear coefficient α of 0.10 eV Å roughly along [3 3 1], under 0.05 roughly along [2 −1 1], and next to nothing at right angles to both. The spins point towards the point or away from it, in a radial pattern, one way where k lies roughly along [2 3 0] and the other way where it lies across that. Their component along any one axis makes up at most 84% of their squared length, with each direction of k weighted by its splitting squared. Rashba's pattern makes up 10% of the spins' squared length, with the same weights."]}, "run_times": {"this_property": ["r²SCAN single point, 2 runs (6 atoms): 11 s (4×4×4 k-mesh) and 30 s (294 k-points) on 4 vCPUs (AMD EPYC).", "r²SCAN single point with band energies (6 atoms, 4×4×4 k-mesh, bands at 229 k-points): 15 s on 16 vCPUs (AMD EPYC).", "r²SCAN single point with band energies, 2 runs (6 atoms, 4×4×4 k-mesh): 12 s (bands at 15 k-points) and 16 s (bands at 44 k-points) on 4 vCPUs (AMD EPYC).", "r²SCAN+SOC single point with band energies (6 atoms, 4×4×4 k-mesh, with a search for the band edges over many further k-points): 20 s on 16 vCPUs (AMD EPYC).", "Together these used 14 vCPU-minutes."]}}